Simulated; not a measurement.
{"step": "Sc(N(CH3)2)3* → Sc(CH3NCH2)(N(CH3)2)2* + H*", "covered_by": "N(CH3)2*, 7 in the cell, or 3.4 a nm²", "face": "Al₃Sc(111)", "about": "Part of a network of reactions for the thermal atomic layer deposition of Al3Sc on itself. The slab was cut from the crystal at rev-vdW-DF2's lattice (a = 4.094 Å), and is 7.3 Å thick, with its lowest 50% of atoms held and Al and Sc outermost. In rev-vdW-DF2 it had the lowest surface energy of 9 endings of 5 low-index faces that aren't polar, each in its smallest cell, at chemical potentials midway between those of the film's equilibria with its two neighbouring solids. In rev-vdW-DF2's tests of this slab with Cl, CO and an adatom, a finer k-mesh than the energies' moved an energy of adsorption by up to 0.03 eV (2.3%), a wider cell (where the site was the same) by 0.04 eV (2.8%), and more held layers by 0.11 eV (7.6%), where the percentages are of those energies' mean size.", "method": "Plane-wave PAW DFT in our DFT code. rev-vdW-DF2 made the structures and vibrations, from starts that learned potentials proposed, and r²SCAN+rVV10, optB88-vdW and RPBE are single points on those structures. optB88-vdW is close kin to rev-vdW-DF2, so their agreement shows little. RPBE has no dispersion, so it binds large fragments too weakly, to the slab and to each other. A star marks what is adsorbed. Energies are electronic, with no zero-point energy unless they say so. PET-MAD ran with D3 dispersion. The slab is Al84Sc28, with its lowest 56 atoms held, in a cell of 2.03 nm² by 25 Å, with a dipole correction. Its k-mesh is 2×2 shifted for structures and 2×2 shifted for energies, which are extrapolated from a Gaussian smearing of 0.2 eV. Each energy had a search for lower electronic states. rev-vdW-DF2's also tested for a magnet, and the other methods have spin only where it found one. In a bond or a structure the slab's atoms are marked (s) and the layer's (l), and z is from the slab's highest atom under the layer alone. Atoms count as bonded within 1.22 times the sum of their covalent radii plus 0.1 Å, and hollows of different stacking aren't told apart. Wavenumbers are with the slab held still, so by the reduced mass the stretch of a bond to one of its atoms is too low, by up to about half where that atom is much the lighter. The layer is held still too, so the stretch of a heavy atom's bond to one of its light atoms can be several times too low. The layer's copies are spectators, and whatever the equation names is added to them. Every structure has that same count, which stay whole on the slab but are arranged anew, and its energy is taken against the layer alone, as its own search arranged it, which needn't be the lowest way. What is added can squeeze the spectators into the rest of a small cell, which can cost more than on a wide face at this coverage. Only a metal atom that is added, bare or in a complex, may bond to spectators, and not if one of its ligands is their like. Any other bond to one counts as another species, and so as another step. Whether such a layer would form, or last at a process's temperature, isn't tested here. Each reactant and product is at its lowest found, in a cell of its own with the whole layer. But Sc(N(CH3)2)3* was sought by landing the free molecule, so a lower form may lie behind a barrier. A path may pass through such a form, and the values still count from the given one.", "the_layer_alone_in_rev-vdW-DF2": {"copies_by_their_bonds": {"N to 1 Al and 1 Sc": 7}}, "search": "The learned potential PET-MAD began 18 scans and 40 guesses with the bonds half made, tried tops in 64 further arrangements of the spectators, and refined the lowest. DFT tried 3 of its lowest paths, and a lower one may exist. Moves between sites, of the spectators too, are taken to be faster than the step.", "known_errors": ["Against 15 barriers of small molecules on Ru, Rh, Ir and NiAl, derived from measurements (three are those of functionals that match molecular beams, one of them RPBE), the mean absolute error was 0.41 eV (46% of the mean size) in rev-vdW-DF2, 0.50 (55%) in r²SCAN+rVV10, 0.35 (39%) in optB88-vdW and 0.16 (18%) in RPBE. On average rev-vdW-DF2 put the 7 from the gas 0.56 eV (77%) too low, the 5 splittings on the surface 0.29 eV (31%) too low and the 3 recombinations 0.28 eV (22%) too high. In rev-vdW-DF2, 29 differences between them of over 0.2 eV (0.87 on average) were 58% off, and 86% had the right sign. So rev-vdW-DF2 missed our pass mark (0.2 eV and 25%, with differences under 50% off and 85% right in sign). RPBE met it. Trends between faces are barely tested. No measured case had a halogen, a precursor or a large ligand, or was on Mo or a silicide.", "In all 26 whole reactions that were checked against tabulated enthalpies (of metal halides, carbonyls and RuO₄), all four methods put the way from the gaseous precursor to the film too far uphill, by a mean 1.6 to 1.9 eV a molecule (47% to 57% of the mean size). Their spread doesn't show this error, and how it's shared among the steps is unknown.", "That check is of clean faces. Among spectators only two values were checked, water's binding among O on Ru and CO's barrier to burning among O on Rh (with 0.44 of a layer, against the measured 0.5), and the mean absolute error was 0.18 eV (20% of the mean size) in rev-vdW-DF2, 0.33 (37%) in r²SCAN+rVV10, 0.18 (21%) in optB88-vdW and 0.27 (30%) in RPBE. These are too few for a pass.", "A lower arrangement may exist. A fragment that is no step's reactant has seldom had such a start.", "Of 161 random states and tops on covered faces, a search twice as long from another seed found one lower by over 0.1 eV for 29 (18%), by 1.12 eV at most, and only a higher one for 25. It found one for 1 of the 2 that had none.", "In 14 random cases with no spin in the narrower cells, VASP's r²SCAN+rVV10 gave the saddles' heights over their two ends within 0.008 eV of this program's on average (1.0% of their mean size), and 0.04 eV at worst."], "outcome": "The top is a saddle that was converged on DFT's forces, with a negative curvature along its mode. DFT relaxations from its two sides gave the structures before and after it. Those could stop at 0.05 eV/Å, so either may be a shelf and no true minimum.", "top_above_the_reactants_eV": {"covered": {"rev-vdW-DF2": 0.8, "r²SCAN+rVV10": 0.87, "optB88-vdW": 0.78}, "clean": {"rev-vdW-DF2": 0.75, "r²SCAN+rVV10": 0.79, "optB88-vdW": 0.81, "RPBE": 0.91}}, "top_above_the_free_molecule_eV": {"covered": {"rev-vdW-DF2": -0.36, "r²SCAN+rVV10": -0.54, "optB88-vdW": -0.67, "RPBE": 2.98, "range": "3.65 eV, 321% of their mean size (0.31 eV without RPBE)", "signs": "differ, but only by RPBE's"}, "clean": {"rev-vdW-DF2": -2.01, "r²SCAN+rVV10": -2.15, "optB88-vdW": -2.12, "RPBE": 0.16}}, "rise_of_the_top_from_the_clean_face_eV": {"rev-vdW-DF2": 1.65, "r²SCAN+rVV10": 1.6, "optB88-vdW": 1.45, "RPBE": 2.81, "range": "1.36 eV, 72% of their mean size (0.20 eV without RPBE)", "signs": "agree"}, "entrance": "PET-MAD pressed the molecule through the layer onto the slab and lifted it off in several ways, and DFT relaxed only the highest point of the lowest one or two, with the height of its centre held and springs that keep its bonds from stretching far, which can raise it. A point whose layer then moved by over 0.8 Å is passed over, so the easiest way in may be lower. It lay 5.5 Å from the slab, and at 0.79 eV against the free molecule in rev-vdW-DF2. It was still 1.4 Å above the layer there, so that energy probably comes from bending the molecule or rearranging the layer, which weren't told apart. It may be a real cost of getting ready to bind, or may be the search's. The layer moved by up to 0.6 Å in that relaxation, so a point further in may lie higher.", "rates": {"about": "By transition-state theory, at kT/h over the highest in free energy of the top and the two sides, with no tunnelling, diffusion or count of equivalent paths. Where two fragments meet, a constant is per site, and is to be multiplied by both coverages. The adsorbate's atoms vibrate harmonically on a rigid slab, with imaginary modes and those under 50 cm⁻¹ raised to that, which understates the entropy of what is loosely bound. They leave out the layer's own vibrations and the entropy of its arrangements. The products apart have no energy here, so no rise to them is counted.", "°C": [200, 300, 400], "forward": {"rev-vdW-DF2_zero_point_change_to_the_top_eV": -0.17, "rev-vdW-DF2_prefactor_over_the_top_at_300_°C_per_s": "1.5e+12", "log10_rate_constant_per_s": {"rev-vdW-DF2": [5.4, 6.6, 7.5], "r²SCAN+rVV10": [4.6, 6.0, 6.9], "optB88-vdW": [5.6, 6.8, 7.6], "RPBE": [5.2, 6.4, 7.3], "range": [1.0, 0.8, 0.7], "range_without_RPBE": [1.0, 0.8, 0.7]}}, "from_the_gas": {"about": "Of an ideal gas that is trapped at every collision, and then either leaves or takes this step, on 15 sites a nm². It assumes a free way to where the path begins, which may be a ready hole in the layer, so the real chance may be orders of magnitude lower.", "collisions_per_site_and_s_at_10_Pa": [6100.0, 5500.0, 5100.0], "log10_chance_per_collision_if_the_way_in_is_free": {"rev-vdW-DF2": [-3.3, -4.0, -4.6], "r²SCAN+rVV10": [-1.3, -2.4, -3.2], "optB88-vdW": [-0.3, -1.4, -2.3], "RPBE": [-38.8, -33.4, -29.6], "range": [38.5, 32.0, 27.3], "range_without_RPBE": [3.0, 2.6, 2.3]}}}, "in_rev-vdW-DF2": {"apart": {"Sc(N(CH3)2)3*": "Sc to 3 Al and 2 Sc; N to 1 Sc (×2)"}, "along_the_path": {"before": {"eV_against_the_top_on_the_structures_mesh": -0.85, "parting_C25–H28_Å": 1.11, "bonded": "Sc to 3 Al and 2 Sc; N to 1 Sc (×2)"}, "top": {"eV_against_the_top_on_the_structures_mesh": 0.0, "parting_C25–H28_Å": 1.96, "bonded": "Sc to 3 Al and 2 Sc; N to 1 Sc (×2); C to 1 Sc; H to 1 Sc; H to 1 Al and 1 Sc"}, "after": {"eV_against_the_top_on_the_structures_mesh": -0.33, "parting_C25–H28_Å": 2.76, "bonded": "Sc to 3 Al and 2 Sc; N to 1 Sc (×2); C to 1 Sc; H to 1 Sc; H to 2 Al and 1 Sc"}}, "at_the_top": {"bonds_to_the_slab_Å": {"Sc1–Al(s)": [2.85, 2.9, 2.98], "Sc1–Sc(s)": [3.48, 3.5], "N6–Sc(s)": [2.25], "N15–Sc(s)": [2.33], "C25–Sc(s)": [2.58], "H27–Sc(s)": [2.09], "H28–Al(s)": [1.85], "H28–Sc(s)": [1.97]}, "own_bonds_Å": {"Sc1–N6": 2.25, "C2–N6": 1.47, "N6–C7": 1.47, "Sc1–N15": 2.22, "C11–N15": 1.46, "N15–C16": 1.46, "Sc1–N24": 2.21, "C20–N24": 1.46, "N24–C25": 1.34}, "bader_charge_e": -0.86, "bader_charges_e": {"Sc1": 1.62, "C2": 0.28, "N6": -1.19, "C7": 0.31, "C11": 0.31, "N15": -1.21, "C16": 0.29, "C20": 0.32, "N24": -1.17, "C25": 0.38}, "work_function_eV": {"the_layer_alone": 3.23, "with_it": 2.91}, "wavenumbers_cm-1": "285i 81 90 101 115 125 129 136 141 158 162 171 186 195 197 209 220 242 258 264 272 289 299 313 323 364 386 464 470 498 600 789 892 904 919 1026 1038 1040 1064 1067 1070 1081 1098 1106 1118 1120 1191 1192 1199 1279 1294 1377 1378 1381 1401 1402 1408 1413 1422 1423 1426 1431 1437 1443 1449 1455 1460 2545 2807 2816 2825 2843 2875 2877 2878 2885 2896 2925 2950 2959 2971 2973 3023 3076", "to_the_nearest_spectators_Å": ["H13–H(l) 2.01", "H17–H(l) 2.12", "H8–H(l) 2.18"], "structure_Å": "Sc1 0.00 0.00 1.89; C2 -0.31 -2.48 3.25; H3 0.32 -1.94 4.00; H4 0.35 -2.85 2.45; H5 -0.73 -3.35 3.78; N6 -1.35 -1.61 2.69; C7 -2.16 -1.13 3.82; H8 -2.62 -1.97 4.38; H9 -2.96 -0.47 3.47; H10 -1.55 -0.56 4.55; C11 2.85 -1.39 2.90; H12 3.94 -1.20 2.98; H13 2.72 -2.35 2.37; H14 2.48 -1.51 3.94; N15 2.18 -0.32 2.17; C16 2.52 0.94 2.85; H17 3.60 1.18 2.74; H18 1.96 1.78 2.41; H19 2.31 0.89 3.94; C20 -0.26 2.07 4.25; H21 0.53 2.84 4.29; H22 -1.09 2.39 4.90; H23 0.16 1.15 4.69; N24 -0.73 1.83 2.89; C25 -1.25 2.91 2.29; H26 -1.39 3.83 2.87; H27 -2.10 2.70 1.57; H28 -0.02 3.86 1.10; Sc(s) -2.44 -2.24 0.83; Sc(s) 2.86 -0.53 -0.05; Al(s) -1.92 0.38 -0.37; Al(s) 0.89 1.41 -0.50; Al(s) 0.19 -1.57 -0.48; Sc(s) -1.27 3.22 -0.27; Al(s) 1.43 4.09 -0.01; H(l) 2.05 -4.23 2.16; H(l) 5.60 1.80 3.07; H(l) -3.48 -3.81 3.59"}}, "notes": ["In RPBE the reactant lies above the free molecule at this structure, so barriers and rates from that state mean little there."], "doubts": ["Some of these results are doubtful; see the notes after them."], "notes_on_the_results": {"doubts": ["In rev-vdW-DF2 1 of 5 starts of Sc(N(CH3)2)3* didn't stay as they were. The lowest of those bonded to a spectator, or changed or pushed off one, 0.37 eV above the given state.", "The top, with the layer, moves an atom of the slab by about 1.27 Å, so it doesn't simply lie on the face as that was cut."]}, "run_times": ["a search for a fragment's layers with the learned potential PET-MAD (301 atoms): 11,003 s on 16 vCPUs (Intel Xeon).", "anneals by molecular dynamics, and relaxations with a learned potential, and not DFT (175 atoms): 106 s on one shared H100.", "relaxations with a learned potential, and not DFT (175 atoms): 2 s on one shared H100.", "rev-vdW-DF2 relaxation of a slab in our DFT code, 5 runs (175 atoms): 156 to 265 s each on 16 vCPUs (AMD EPYC, Intel Xeon).", "rev-vdW-DF2 single point on a slab in our DFT code, with a search for lower electronic states, 3 runs (175 to 203 atoms): 103 to 284 s each on 16 vCPUs (AMD EPYC, Intel Xeon).", "a search for a fragment's poses with the learned potential PET-MAD (140 atoms): 2,097 s on 16 vCPUs (AMD EPYC).", "a search for a step's saddles with the learned potential PET-MAD, 2 runs (140 to 203 atoms): 1,830 to 2,801 s each on 16 vCPUs (AMD EPYC, Intel Xeon).", "a search for a fragment's poses among spectators with the learned potential PET-MAD (203 atoms): 2,007 s on 16 vCPUs (AMD EPYC).", "rev-vdW-DF2 search for a saddle and its ends in our DFT code, with the learned potential PET-MAD choosing the steps (203 atoms): 1,655 s on 16 vCPUs (AMD EPYC).", "r²SCAN+rVV10 single point on a slab in our DFT code, with a search for lower electronic states, 2 runs (175 to 203 atoms): 136 to 389 s each on 16 vCPUs (AMD EPYC, Intel Xeon).", "optB88-vdW single point on a slab in our DFT code, with a search for lower electronic states, 2 runs (175 to 203 atoms): 45 to 53 s each on 16 vCPUs (AMD EPYC).", "RPBE single point on a slab in our DFT code, with a search for lower electronic states, 2 runs (175 to 203 atoms): 34 to 95 s each on 16 vCPUs (AMD EPYC, Intel Xeon).", "rev-vdW-DF2 force constants of an adsorbate by finite differences in our DFT code, 5 runs (203 atoms): 697 to 1,373 s each on 16 vCPUs (AMD EPYC, Intel Xeon)."]}